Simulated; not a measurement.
{"formula": "Ca3Cu2O4Cl2", "space_group": "I4/mmm", "property": "magnetic ground state among collinear orders", "method": {"name": "r²SCAN", "program": "dft", "known_error": "On insulators without a U in our tests, it told rightly whether a magnet has a net moment or is an antiferromagnet in 124 of 135, missed measured ordered moments by 0.4 μB on average, and gave an order to 9 of 22 that really have none. Its competing phases and elements may have used one too. Put on one zero, their energies agreed within 0.13 meV per atom in nine of ten, but about one magnetic run in fifty ended in another state."}, "notes": ["The moments are spins alone, and a site's is that within a sphere whose radius is about 0.4 of its atom's shortest bond."], "caution": "Some of these results are doubtful; see the notes after them.", "structure": {"cell": {"a": 3.841, "c": 21.506}, "sites": [["Ca", "2a", 0, 0, 0], ["Ca", "4e", 0, 0, 0.1457], ["Cu", "4e", 0, 0, 0.4293], ["O", "8g", 0, 0.5, 0.074], ["Cl", "4e", 0, 0, 0.2997]], "relaxed_in": "r²SCAN", "starting_structure": "a calculated one from the Materials Project"}, "values": {"magnetic_order": "antiferromagnetic", "kind_of_order_is_decided_in_this_method": true, "net_moment_μB_per_formula_unit": 0.0, "site_moments_μB": {"Cu": [0.49, -0.49]}, "list_of_orders": [{"order": "the ground state's order (spins opposed in all of the Cu–Cu pairs at 3.03 Å and all at 3.84 Å)", "energy_meV_per_magnetic_atom": -67}, {"order": "spins opposed in none of the Cu–Cu pairs at 3.03 Å and all at 3.84 Å", "energy_meV_per_magnetic_atom": -63}, {"order": "no moments", "energy_meV_per_magnetic_atom": 0}]}, "ground_state": {"method": "r²SCAN", "program": "dft", "energy_above_hull_meV_per_atom": 0}, "notes_on_the_results": {"notes": ["By their coarse meshes of k-points, the list's energies can be several meV off.", "Spins are opposed in all of the Cu–Cu pairs at 3.04 Å and in all at 3.84 Å. The pairs that O bridges at over 140° are Cu–O–Cu at 3.84 Å (176°), all opposed.", "This is the lowest state found from 11 collinear starts. The list's distances and energies, per Cu, are from rougher runs with fewer k-points, on the structure relaxed from parallel spins. With the two compared states relaxed and with the full k-points, this state lies 63 meV per Cu below the state without moments. In the list, the state at 0 is a metal.", "Without a U, the gap in r²SCAN of a compound with moments on an open d shell can be several times too narrow."]}}